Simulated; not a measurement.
{"formula": "K2USnTe4", "space_group": "P2/m", "property": "magnetic ground state among collinear orders", "method": {"name": "r²SCAN+rVV10", "program": "dft", "known_error": "On compounds of Ce, Yb and the actinides in our tests, it told rightly whether a magnet has a net moment or is an antiferromagnet in 29 of 41, and gave moments to 30 of 43 that have no magnetic order. Its competing phases and elements may have used any of our builds. Put on one zero, their energies agreed within 0.13 meV per atom in nine of ten, but about one magnetic run in fifty ended in another state."}, "notes": ["The moments are spins alone, and a site's is that within a sphere whose radius is about 0.4 of its atom's shortest bond.", "A label such as Te1 counts that element's sites, in the structure's order.", "The values with spin–orbit coupling rest on a further run, with no atom moved and the spins started along c. All the others leave it out. A small change in an actinide's spin doesn't show that the coupling matters little.", "A partly filled 5f shell has several states in r²SCAN, and a calculation can end in one that is up to 0.1 eV per atom above the lowest, with another gap and another ranking of the magnetic orders.", "The moments on uranium are the spins alone, without the orbital moment, which opposes the spin and is usually as large or larger. The real moments on uranium, and their order, may be quite different, or they may vanish.", "With moments on an open 5f shell, the gap in r²SCAN+rVV10 was typically one to two thirds of HSE06's in our tests, both without spin–orbit coupling, which may narrow them.", "With spin–orbit coupling a gap in r²SCAN+rVV10 is usually too narrow, so it needn't be nearer the real one than the gap without."], "caution": "Some of these results are doubtful; see the notes after them.", "values": {"magnetic_order": "antiferromagnetic", "kind_of_order_is_decided_in_this_method": true, "net_moment_μB_per_formula_unit": 0.0, "site_moments_μB": {"U": [2.18, -2.18], "Te1": [0.05, -0.05], "Te2": [0.06, -0.06]}, "with_spin_orbit": {"sizes_of_spin_moments_μB": {"U": 2.05}}, "without_it_on_the_same_k_points": {"sizes_of_spin_moments_μB": {"U": 2.19}}, "list_of_orders": [{"order": "the ground state's order (spins opposed in none of the U–U pairs at 4.56 Å, all at 7.98 Å and all at 8.36 Å)", "energy_meV_per_magnetic_atom": -3.0}, {"order": "parallel spins", "energy_meV_per_magnetic_atom": 0}, {"order": "spins opposed in all of the U–U pairs at 4.56 Å, all at 7.98 Å and none at 8.36 Å", "energy_meV_per_magnetic_atom": 1.0}, {"order": "spins opposed in all of the U–U pairs at 4.56 Å, none at 7.98 Å and none at 8.36 Å", "energy_meV_per_magnetic_atom": 1.8}]}, "structure": {"cell": {"a": 7.977, "b": 4.559, "c": 8.359, "beta": 107.72}, "sites": [["K", "1a", 0, 0, 0], ["K", "1e", 0.5, 0.5, 0], ["U", "1f", 0, 0.5, 0.5], ["Sn", "1g", 0.5, 0, 0.5], ["Te", "2m", 0.2304, 0, 0.7107], ["Te", "2n", 0.2497, 0.5, 0.2899]], "relaxed_in": "r²SCAN+rVV10", "starting_structure": "a calculated one from the Alexandria database"}, "ground_state": {"method": "r²SCAN+rVV10", "program": "dft", "energy_above_hull_meV_per_atom": 1}, "notes_on_the_results": {"notes": ["By their coarse meshes of k-points, the list's energies can be several meV off.", "Spins are parallel out to 4.56 Å, and opposed in all of the U–U pairs at 7.98 Å and in all at 8.36 Å. The spins form alternating (1 0 −1) layers, 6.6 Å apart.", "This is the lowest state found from nine collinear starts. The list's distances and energies, per U, are from rougher runs with fewer k-points, on the structure relaxed from parallel spins. With the full k-points, and relaxed only where that promised a gain, this state lies 2.6 meV per U below parallel spins. Relaxing this order promised next to no gain, so its structure is the one to which the parallel start relaxed. The list leaves out further states, from +2.0 up."]}}